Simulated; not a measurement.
{"formula": "C15H18N4", "space_group": "P-1", "property": "relaxed structure and formation energy", "method": {"name": "r²SCAN+rVV10", "program": "dft", "known_error": "On molecular and organic crystals with hydrogen in our tests, none with a Hubbard U, it put 14 formation energies 0.1 eV per atom below their measured enthalpies, and made volumes 5% too small, on average. Its competing phases and elements may have used any of our builds. Put on one zero, their energies agreed within 0.13 meV per atom in nine of ten, but about one magnetic run in fifty ended in another state."}, "notes": ["DFT took every step of the relaxation. No distortion of lower symmetry was looked for, except any that an order of spins or orbitals brings, so the crystal may be unstable against one.", "The hull is built from a list of measured and predicted phases of these elements, in the same method. Most of those were relaxed by a learned potential and then loosely by DFT, which in a few left the potential's cell as it was.", "The formation energy leaves out zero-point energy, which matters with so much hydrogen.", "The cohesive energy is relative to free atoms, and not to free molecules.", "An organic compound can lie far above the hull and still keep, since its bonds change only over high barriers.", "The groups are judged by their atoms' distances, and leave out bonds to metals.", "A label such as C1 counts that element's sites, in the structure's order.", "The formation energy is relative to graphite, H₂ molecules and N₂ molecules.", "Our list of phases has no other structure of this formula, so none was compared."], "caution": "Some of these results are doubtful; see the notes after them.", "values": {"formation_energy_eV_per_atom": -0.051, "energy_above_hull_meV_per_atom": 159, "cohesive_energy_eV_per_atom": 4.83, "band_gap_eV": 1.76, "gap_is_direct": false, "least_direct_gap_eV": 1.81, "density_g_per_cm3": 1.33, "volume_Å3_per_atom": 8.61, "magnetic_order": "none", "covalent_groups_of_non_metals_per_formula_unit": {"C15H18N4": 1}, "dimensions_of_bonding": 0, "is_polar": false, "nearest_neighbours_Å": {"C–H": 1.08, "C–N": 1.33, "C–C": 1.36}, "neighbours": {"C1, C2 and C8": "2 N at 1.33 to 1.35 Å and 1 C at 1.44 to 1.49 Å", "C3, C6, C7, C10, C11 and C13": "1 H at 1.08 to 1.09 Å and 2 C at 1.36 to 1.44 Å (C–C–C 121 to 128°)", "C4 and C12": "3 H at 1.09 to 1.10 Å and 1 C at 1.49 Å", "C5 and C14": "3 H at 1.09 to 1.10 Å and 1 N at 1.45 Å", "C9": "3 C (2 at 1.41 and 1 at 1.43 Å)", "C15": "1 N at 1.35 Å and 2 C at 1.41 and 1.42 Å", "H1, H2, H3, H4, H5, H6, H7, H8, H9, H10, H11, H12, H13, H14, H15, H16, H17 and H18": "1 C at 1.08 to 1.10 Å", "N1, N2 and N3": "2 C at 1.33 to 1.35 Å (115 to 116° apart)", "N4": "3 C (1 at 1.35 and 2 at 1.45 Å)"}, "lowest_mixture_of_other_formulas": [{"formula": "NH3", "space_group": "P2_13", "share_of_atoms": 0.432, "formation_energy_eV_per_atom": -0.365, "structure_is_from": "the Materials Project"}, {"formula": "C", "share_of_atoms": 0.365}, {"formula": "CH4", "space_group": "I-43m", "share_of_atoms": 0.203, "formation_energy_eV_per_atom": -0.258, "structure_is_from": "the Materials Project"}], "energy_above_that_mixture_meV_per_atom": 159}, "structure": {"cell": {"a": 7.646, "b": 7.251, "c": 12.85, "alpha": 81.17, "beta": 89.44, "gamma": 65.02}, "sites": [["C", "2i", -0.0147, 0.245, 0.4644], ["C", "2i", 0.0097, 0.2478, 0.6398], ["C", "2i", 0.0629, 0.7593, 0.2567], ["C", "2i", 0.1248, 0.7544, 0.6307], ["C", "2i", 0.1698, 0.3092, 0.132], ["C", "2i", 0.2371, 0.7624, 0.239], ["C", "2i", 0.2389, 0.783, 0.0424], ["C", "2i", 0.2469, 0.2608, 0.5355], ["C", "2i", 0.3286, 0.7637, 0.1414], ["C", "2i", 0.3339, 0.7791, 0.9509], ["C", "2i", 0.3808, 0.2659, 0.948], ["C", "2i", 0.4355, 0.2738, 0.5237], ["C", "2i", 0.5205, 0.7427, 0.1425], ["C", "2i", 0.4731, 0.2225, 0.2382], ["C", "2i", 0.4706, 0.2493, 0.0469], ["H", "2i", 0.0304, 0.2411, 0.8063], ["H", "2i", 0.0274, 0.8519, 0.6825], ["H", "2i", 0.09, 0.8033, 0.0376], ["H", "2i", 0.1161, 0.3365, 0.2095], ["H", "2i", 0.193, 0.5967, 0.6746], ["H", "2i", 0.0905, 0.4496, 0.0751], ["H", "2i", 0.1408, 0.1842, 0.1097], ["H", "2i", 0.2359, 0.8064, 0.608], ["H", "2i", 0.2593, 0.7942, 0.8768], ["H", "2i", 0.3193, 0.7599, 0.3081], ["H", "2i", 0.2343, 0.2802, 0.9434], ["H", "2i", 0.3997, 0.9261, 0.7493], ["H", "2i", 0.5187, 0.3448, 0.2452], ["H", "2i", 0.4523, 0.3237, 0.4415], ["H", "2i", 0.4075, 0.266, 0.7831], ["H", "2i", 0.4446, 0.8765, 0.4483], ["H", "2i", 0.4448, 0.3821, 0.571], ["H", "2i", 0.6258, 0.7793, 0.7005], ["N", "2i", 0.0942, 0.7565, 0.4435], ["N", "2i", 0.1568, 0.2517, 0.4491], ["N", "2i", 0.1815, 0.2578, 0.632], ["N", "2i", 0.3742, 0.259, 0.1364]], "relaxed_in": "r²SCAN+rVV10", "before_relaxation": {"source": "a measured one from the Crystallography Open Database", "space_group": "P-1", "cell": {"a": 7.834, "b": 7.852, "c": 13.105, "alpha": 81.09, "beta": 88.97, "gamma": 62.26}, "sites": [["C", "2i", 0.001, 0.2539, 0.4528], ["C", "2i", 0.0288, 0.251, 0.6236], ["C", "2i", 0.0473, 0.751, 0.274], ["C", "2i", 0.1106, 0.7375, 0.6406], ["C", "2i", 0.2076, 0.2776, 0.112], ["C", "2i", 0.2158, 0.7509, 0.256], ["C", "2i", 0.2218, 0.7744, 0.0638], ["C", "2i", 0.2602, 0.2564, 0.5215], ["C", "2i", 0.307, 0.7555, 0.1601], ["C", "2i", 0.3133, 0.7773, 0.9733], ["C", "2i", 0.4117, 0.2629, 0.9296], ["C", "2i", 0.4485, 0.2625, 0.5087], ["C", "2i", 0.4925, 0.738, 0.1595], ["C", "2i", 0.4964, 0.2216, 0.2146], ["C", "2i", 0.4989, 0.2448, 0.0257], ["H", "2i", 0.0254, 0.2476, 0.7817], ["H", "2i", 0.0343, 0.8476, 0.674], ["H", "2i", 0.0985, 0.7854, 0.0605], ["H", "2i", 0.1264, 0.3923, 0.1408], ["H", "2i", 0.1415, 0.6192, 0.6878], ["H", "2i", 0.1625, 0.2938, 0.0418], ["H", "2i", 0.2034, 0.1665, 0.1519], ["H", "2i", 0.2278, 0.7402, 0.6203], ["H", "2i", 0.2493, 0.7943, 0.9105], ["H", "2i", 0.2843, 0.7474, 0.3142], ["H", "2i", 0.2878, 0.2756, 0.9259], ["H", "2i", 0.3745, 0.7967, 0.7938], ["H", "2i", 0.4238, 0.335, 0.2462], ["H", "2i", 0.4274, 0.3788, 0.4624], ["H", "2i", 0.4458, 0.2737, 0.7779], ["H", "2i", 0.4613, 0.8498, 0.5192], ["H", "2i", 0.4995, 0.2622, 0.5748], ["H", "2i", 0.4993, 0.8909, 0.7421], ["N", "2i", 0.0767, 0.7489, 0.4569], ["N", "2i", 0.1704, 0.2556, 0.4362], ["N", "2i", 0.1971, 0.2543, 0.6167], ["N", "2i", 0.4046, 0.248, 0.1142]]}}, "measured": ["The calculation began from the structure of COD 8000010 (Chemistry Letters, 2005, doi:10.1246/cl.2005.644)."], "notes_on_the_results": {"notes": ["The crystal's relaxation moved far from the starting structure.", "Its volume ends 9% smaller and its cell's b ends 8% shorter than in the measured structure from which it began. The calculation leaves out thermal and zero-point expansion.", "The strongest bonds, judged by their lengths, form separate C₁₅H₁₈N₄ groups, and the shortest contact between those is H–H at 2.17 Å. Between atoms other than H it is C–N at 3.20 Å.", "No moments survive from a start with parallel spins.", "The band gap is indirect, from Γ to the zone-boundary point k = (0.5, 0.5, 0). The least direct gap lies at the zone-boundary point k = (0, 0, 0.5). Here k is in the reciprocal axes of the conventional cell.", "In our tests on crystals of molecules, so narrow a gap in r²SCAN+rVV10 was typically 25 to 40% narrower than HSE06's, which may itself be too narrow."]}, "run_times": {"relaxation_and_ground_state": ["The learned potential PET-MAD, first guess at the structure, which DFT may not use (74 atoms): 95 s on 4 vCPUs (AMD EPYC).", "r²SCAN+rVV10 single point, 2 runs (74 atoms, 18 k-points, spin-polarised): 17 to 19 s each on 16 vCPUs (AMD EPYC).", "r²SCAN+rVV10 relaxation, 7 runs (74 atoms): from 11 s (12 k-points, 2 steps) to 57 s (18 k-points, 19 steps) on 16 vCPUs, summing to 3.1 min.", "r²SCAN+rVV10 single point with band energies, 2 runs (74 atoms, 18 k-points): 25 s (bands at 59 k-points) and 28 s (bands at 95 k-points) on 16 vCPUs (AMD EPYC).", "Together these used 79 vCPU-minutes."]}}